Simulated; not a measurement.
{"formula": "Ba2AgIrO6", "space_group": "Fm-3m", "property": "orbital make-up of the electronic states", "method": {"name": "r²SCAN, with Löwdin's projections of the states", "program": "our DFT code", "known_error": "In our tests on 61 crystals, our DFT code and VASP agreed within 0.05 eV on a centre and 1 point on a share nine times in ten, but another choice of orbitals often changes a share by 10 to 60% of itself, and typically moves a centre by 0.1 eV, or by 0.3 for an early metal's d and 0.7 for a metal's p."}, "notes": ["Our DFT code projects the states on free atoms' orbitals, made orthogonal by Löwdin's method, and our own script averages over energy, so counts and shares are approximate.", "A shell's centre is the mean energy of the middle 80% of its filled states, over all its element's atoms, and its marks are the means around their 10% and 90% points. Its count includes its share of the bonds, so a formally empty shell has one too.", "What a shell has below the lowest energy that is counted, as in the 2s bands of N, O and F, is left out, so its count can be short.", "Energies are from the Fermi level, and states are counted down to −12 eV, or −17 for Ba 5p. A shell may have gaps between its marks, so its centre is a mean and needn't be a level. Weight in a distant band can pull a mark far out, and the centre too.", "Densities of states are of both spins, and are converged to about 5%, except beside narrow peaks and in dips. Those at the Fermi level are averaged over about 0.1 eV, so beside a steep edge they take in its tail.", "The rest of the states lies in shells that aren't named, such as most elements' outer s, or in no orbital, as between the atoms. Most metals' empty p shells aren't projected on, so their neighbours' counts and shares take in part of that weight.", "The empty d shell of Ba is projected on for the shares, and not for the counts.", "The d shell of Ba is wide enough to take in part of the neighbours' states, so its weight at the Fermi level can be too high.", "These states are calculated without spin–orbit coupling, which would split Ba 5p and Ir 5d.", "The remaining notes are on the crystal's structure and ground state.", "Without a U, r²SCAN can turn an insulating oxide or halide with moments into a metal.", "The magnetic orders were compared without spin–orbit coupling, which is strong on Ir, and can change which is lowest.", "r²SCAN can give a metal moments that are too large, or that the real one lacks, and can choose the wrong order."], "caution": "The crystal's structure or ground state is in some doubt; see the notes after the results.", "values": {"filled_shells": {"Ag 4d": {"electrons_per_atom": 9.4, "centre_eV": -3.04, "lower_mark_eV": -5.1, "upper_mark_eV": -0.7}, "Ba 5p": {"electrons_per_atom": 5.9, "centre_eV": -11.27, "lower_mark_eV": -11.5, "upper_mark_eV": -10.5}, "Ir 5d": {"electrons_per_atom": 6.0, "centre_eV": -5.01, "lower_mark_eV": -6.7, "upper_mark_eV": -0.3}, "O 2p": {"electrons_per_atom": 5.0, "centre_eV": -2.75, "lower_mark_eV": -6.1, "upper_mark_eV": -0.6}}, "states_at_the_fermi_level_per_eV_per_atom": null, "mean_states_per_eV_per_atom_in_ranges_from_the_fermi_level": {"−1.5 to 0 eV": 0.87, "−0.3 to 0 eV": 0.91, "0 to 0.3 eV": 0.21, "0 to 1.5 eV": 0.27}, "shares_at_the_fermi_level_percent": {"O 2p": 56, "Ir 5d": 27, "Ag 4d": 12, "Ba 5d": 2, "the rest": 3}, "states_at_the_fermi_level_per_eV_per_atom_of_its_element": null}, "structure": {"cell": {"a": 8.321}, "sites": [["Ag", "4a", 0, 0, 0], ["Ba", "8c", 0.25, 0.25, 0.25], ["Ir", "4b", 0.5, 0.5, 0.5], ["O", "24e", 0.2685, 0, 0]], "relaxed_in": "r²SCAN", "starting_structure": "a calculated one from the Alexandria database"}, "ground_state": {"method": "r²SCAN", "program": "our DFT code", "energy_above_hull_meV_per_atom": 40, "magnetic_order": "ferromagnetic", "kind_of_order_is_decided_in_this_method": false}, "notes_on_the_results": {"notes": ["No value is given for the states at the Fermi level, since the states vary too steeply with energy there for an average to describe them.", "Within 1.5 eV of the Fermi level the density of states, per eV and atom and averaged over about 0.1 eV, is highest (1.52) at −1.40 eV. It stays above half of that from −2.28 to −1.18 eV, which reaches beyond those 1.5 eV. Within 1.5 eV of the Fermi level it is lowest (0.022) at +0.70 eV.", "The remaining notes are on the crystal's structure and ground state.", "The magnetic order is undecided, since the lowest states are too close to rank with confidence."]}, "run_times": {"this_property": ["Our DFT code, r²SCAN single point with density of states, 4 runs (10 atoms, 14×14×14 k-mesh for the density of states, spin-polarised): from 12 s (8×8×8 k-mesh) to 53 s (11×11×11 k-mesh) on 16 vCPUs, summing to 2.1 min.", "Of these, the runs added for the analysis of the shells (methods run: r²SCAN) used 14 vCPU-minutes.", "Of these, the runs added for the analysis of the Fermi level (methods run: r²SCAN) used 20 vCPU-minutes.", "A calculation may also rest on runs that weren't added for it."]}}